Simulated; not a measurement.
{"formula": "K4Y3USe8", "space_group": "R-3m", "property": "band gap", "method": {"name": "HSE06, without phonons or spin–orbit coupling", "program": "dft", "known_error": "We have no test on such magnets, and in our tests on four magnetic dioxides of actinides HSE06 missed the measured gap by 0.3 eV on average."}, "notes": ["Whether the gap is direct is left open, since the calculated cell is nearly 4 copies of a smaller one, whose bands it folds together.", "HSE06 with spin–orbit coupling isn't set up here for magnets.", "Spin–orbit coupling, which is left out, splits a partly filled f shell, and may change this gap markedly.", "The remaining notes are on the crystal's structure and ground state.", "A partly filled 5f shell has several states in r²SCAN, and a calculation can end in one that is up to 0.1 eV per atom above the lowest, with another gap and another ranking of the magnetic orders.", "The ground state's moments on uranium are the spins alone, without the orbital moments that spin–orbit coupling brings. The real moments on uranium, and their order, may be quite different, or they may vanish.", "r²SCAN puts the filled 5f levels of uranium too high and the empty ones too low, so the real gap may be much wider than r²SCAN's.", "The ground state's two gaps alone don't show whether spin–orbit coupling has inverted the bands.", "r²SCAN+rVV10 can choose the wrong magnetic order, or give one to a crystal that really has none."], "caution": "Some of these results are doubtful; see the notes after them.", "structure": {"cell": {"a": 8.416, "c": 22.697}, "sites": [["K", "3a", 0, 0, 0], ["K", "9e", 0.5, 0, 0], ["Y", "9d", 0.5, 0, 0.5], ["U", "3b", 0, 0, 0.5], ["Se", "6c", 0, 0, 0.2358], ["Se", "18h", 0.1637, 0.8363, 0.0966]], "relaxed_in": "r²SCAN+rVV10", "starting_structure": "a calculated one from the Alexandria database"}, "values": {"band_gap_eV": 1.1, "gap_type": null, "least_direct_gap_eV": null, "band_gap_with_spin_orbit_eV": null}, "ground_state": {"method": "r²SCAN+rVV10", "program": "dft", "energy_above_hull_meV_per_atom": 6, "band_gap_eV": 0.24, "band_gap_with_spin_orbit_eV": 0.08, "magnetic_order": "ferromagnetic", "kind_of_order_is_decided_in_this_method": false}, "notes_on_the_results": {"notes": ["HSE06's state is the lower of two that were found with the d or f orbitals filled differently, by 2 meV per atom.", "The remaining notes are on the crystal's structure and ground state.", "The magnetic order is undecided, since the lowest states are too close to rank with confidence. The spins lie 8.4 Å or more apart and hardly couple, so they would be paramagnetic at all but the lowest temperatures.", "The gap depends on the order: in r²SCAN+rVV10 and on the same k-points, another state, with opposed spins and no net moment, has a gap that is 0.07 eV wider."]}, "run_times": {"this_property": ["HSE06 single point with band energies, 2 runs (16 atoms, 16 k-points, bands at 2 k-points, spin-polarised): 2.2 to 3.0 min each on 16 vCPUs (Intel Xeon).", "PBEsol+U single point, 4 runs (16 atoms, 9 k-points, spin-polarised): 15 s to 3.8 min each on 4 vCPUs (Intel Xeon), summing to 5.4 min.", "PBEsol+U search for the lowest filling of the orbitals (16 atoms, 9 k-points, spin-polarised, light settings): 67 s on 4 vCPUs (Intel Xeon).", "Together these used 1.8 vCPU-hours."]}}